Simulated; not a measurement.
{"formula": "Ba7Zr(BO3)6", "space_group": "R-3", "property": "point defect", "of": {"defect": "Ba on Zr's site"}, "method": {"name": "r²SCAN supercell at one k-point, searched from several starting structures in PBEsol, relaxed in VASP, given its energies by single points in our DFT code, corrected for its size, and set against HSE06's band edges", "program": "VASP 6.6.1 for the supercells' structures, with our DFT code for their energies, our DFT code for the band edges and the permittivity, and pydefect 0.10.1 for the correction", "known_error": "This sort of defect wasn't checked systematically, but donors' levels deeper than 0.1 eV were 0.4 eV from measured ones on average, and anion vacancies' 0.6 eV, and localised holes were up to 0.8 eV too deep; formation energies were 0.5 eV off for Schottky and Frenkel pairs, nearly all in halides, and a like calculation of neutral oxygen vacancies was 0.8 eV off. All those tests but the oxygen vacancies' had VASP's energies for the supercells, and not our DFT code's. The cells weren't relaxed again in our DFT code, which would usually change the energies only slightly. A capture's relaxation and emission peak are more sensitive to that."}, "notes": ["Charges from 0 to −2 were calculated, in a supercell of 64 atoms whose images lie 10.0 Å apart. There, at one mean-value k-point, away from Γ, VASP relaxed nine defect structures with PBEsol, and then, with r²SCAN, the best at each charge that the defect held. A relaxation stops, often at its first step in the second functional, once it is predicted to gain under 4 meV more in the first or 8 meV in the second, and that gain is counted. One that runs out of steps may have up to 50 meV left. The size correction (after Kumagai and Oba) uses a static permittivity of 12.1 to 12.5 by axis.", "The remaining notes are on the crystal's structure and ground state.", "The gap in r²SCAN is typically 20 to 30% too narrow, by our tests."], "caution": "Some of these results are doubtful; see the notes after them.", "structure": {"cell": {"a": 13.146, "c": 9.697}, "sites": [["Ba", "3a", 0, 0, 0], ["Ba", "18f", 0.0396, 0.4667, 0.309], ["Zr", "3b", 0, 0, 0.5], ["B", "18f", 0.0583, 0.1952, 0.248], ["O", "18f", -0.0032, 0.7459, 0.7961], ["O", "18f", 0.0382, 0.1495, 0.3839], ["O", "18f", 0.0443, 0.8656, 0.1677]], "relaxed_in": "r²SCAN", "starting_structure": "a guess, made by putting other elements into another crystal's structure, and relaxing or resizing it with learned potentials"}, "values": {"host_band_gap_eV": 5.74, "stable_charges": [0, -1, -2], "further_charges_may_be_stable": true, "transition_levels": [{"charges": "0/-1", "above_valence_band_eV": null, "below_conduction_band_eV": null}, {"charges": "-1/-2", "above_valence_band_eV": 1.81, "below_conduction_band_eV": 3.93, "kind": "hole localised at the defect"}], "formation_energy_with_fermi_level_at_valence_band_top_eV": {"0": null, "-1": 2.76, "-2": 4.57}, "formation_energy_with_fermi_level_in_mid_gap_eV": -1.17, "growth_for_these_energies": {"favours_the_defect": "most", "chemical_potentials_from_elements_at_0_K_eV": {"Ba": -5.41, "Zr": -9.85}, "in_equilibrium_with": ["O₂ gas at 1000 K and 1 bar", "solid Ba₃(BO₃)₂ from our own calculations", "solid BaB₂O₄ from the Materials Project"]}, "opposite_growth": {"chemical_potentials_from_elements_at_0_K_eV": {"Ba": -2.18, "Zr": -2.59}, "in_equilibrium_with": ["solid BaZr(BO₃)₂ from the Materials Project", "solid ZrB₂ from the Materials Project", "solid BaZrO₃ from the Materials Project"], "adds_to_formation_energy_eV": 4.03}, "unpaired_electrons": {"-1": 1, "-2": 0}, "capture_of_a_carrier": {"charge_before": -1, "captures": "electron", "zero_phonon_line_eV": 3.93, "relaxation_energy_eV": 1.02, "mean_phonon_energy_meV": 74, "huang_rhys_factor": null, "classical_barrier_to_nonradiative_capture_eV": 2.06, "emission_peak_if_radiative_eV": 2.91, "emission_width_at_300_K_eV": 0.69}}, "ground_state": {"method": "r²SCAN", "program": "our DFT code", "energy_above_hull_meV_per_atom": 0, "magnetic_order": "none"}, "notes_on_the_results": {"notes": ["Aligned by the mean electrostatic potential, HSE06's valence-band top lies 0.82 eV below r²SCAN's, and its conduction-band bottom 0.39 eV above r²SCAN's, whose gap is 4.53 eV with the supercell's settings. Unless it is said below, a deep level stays put while those edges move, so its depth changes by that edge's shift.", "The formation energies and levels are from single points in our DFT code with r²SCAN, at the same k-point, on the structures that VASP relaxed: the perfect cell's and the defect's at charges of 0, −1 and −2, and also as the trapped hole distorts it. The elements' energies are our DFT code's too, as the chemical potentials are. The structures, the spins, the orbitals that decide which states count, the band masses and the relaxation that follows a capture are VASP's. So are r²SCAN's own gap and band edges above, and the energy by which the perfect crystal traps a carrier, which therefore compares only roughly with the energies here.", "The level (0/−1) isn't given: a further hole may well be held like the one before it, but this method can't show how deeply. At the level (−1/−2) the hole is localised on a pair of O that were 2.40 Å apart. Its energy is taken from the orbital that it empties, in the distorted cell with that orbital filled, since r²SCAN would spread it out, and moves with the valence-band top from r²SCAN to HSE06. It isn't known whether the defect can turn positive.", "At a charge of −2, it has 9 O at 2.69 to 3.01 Å and 3 B at 3.15 Å, where Zr had 6 O at 2.10 Å and 3 B at 3.34 Å, and lies 0.6 Å off the site, and 3 O atoms have moved 0.9 Å away from the defect's site. At a charge of −1 the defect has the localised hole. It is shared by two O, which close from 2.40 to 2.23 Å and hold 43% of its orbital each.", "At a charge of −1 the defect can capture an electron from the conduction-band bottom, which frees 3.93 eV. The atoms then move, by 3.8 amu^½ Å in mass-weighted distance, and give 1.02 eV to phonons, so the emission peaks at 2.91 eV. Of that relaxation, 0.29 eV is the correction for the cell's size, mostly for the ions' polarisation beyond it. The motion and its forces are only those within the cell. By the forces that set off that motion, the phonons' mean energy is 74 meV, and so the Huang–Rhys factor is 14. That makes the band 0.65 eV wide at half its height in the cold, and 0.69 eV at 300 K. The two states' parabolas cross 2.1 eV up, which is the classical barrier to capture without light. Any error in HSE06's gap passes into these energies. Stiff modes rule the phonons' mean energy, and far softer ones the atoms' motion, so that Huang–Rhys factor can't be trusted. The electron is taken from its band's edge, though by this method it first traps itself in this crystal, by 1.09 eV, which would lower the zero-phonon line by as much. In our tests in GaN, this method's emission peaks were 0.15 to 0.9 eV too low.", "These further numbers aren't settled. A state at a charge of 0 isn't counted, since this method can't put a further, loosely held hole on the same footing as the trapped first one. If it is counted, then by r²SCAN's own states, at 0, −1 and −2, without the trapped one, (0/−1) lies 0.20 eV above the valence-band top. A carrier in a wide orbital is counted from its band edge there, and moves with it from r²SCAN to HSE06. The energy of so spread a hole depends on the cell. At its one k-point, the perfect crystal's highest filled level lies 0.04 eV below the valence-band top.", "By this method a hole also traps itself in the perfect crystal, by 0.95 eV, so no more than the rest of its depth binds it to the defect.", "These numbers aren't settled, and are only for information. With the Fermi level at the valence-band top, the formation energy came out at 2.57 eV or less at a charge of 0. A bound isn't a run's energy, but that of the next charge with a weakly bound carrier added.", "O₂ is taken as no richer than at 1000 K and 1 bar, and all else is at 0 K. With the Fermi level less than 3.46 eV below the conduction-band bottom its energy is below zero, so it would form until it had pushed the Fermi level back. The supercell's shape and volume were held, and the strain around this Ba reaches its images, so the formation energies may be too high or too low.", "Only the nearest neighbours are listed, so longer bonds may be left out. HSE06 often makes so wide a gap too narrow, by a few tenths of an eV or, in the widest, by over 2 eV, so levels may lie further from one edge or both than is given, and one just inside the true gap may be missed. The edges' error also passes into the formation energies of charged states, and of those with a shallow or localised carrier."]}, "run_times": {"this_property": ["Our DFT code, r²SCAN single point (32 atoms, 3×3×3 k-mesh): 19 s on 4 vCPUs (Intel Xeon).", "Our DFT code, HSE06 single point with band energies (32 atoms, 3×3×3 k-mesh, bands at 1 k-point): 2.6 min on 16 vCPUs (AMD EPYC).", "Our DFT code, r²SCAN single point with band energies (32 atoms, 54 k-points, bands at 4 k-points): 10 s on 16 vCPUs (AMD EPYC).", "Our DFT code, r²SCAN DFPT Γ-point phonons, permittivity and Born charges with their ground state (32 atoms, 3×3×3 k-mesh, further k-points of its own for the field's response): 58 s on 16 vCPUs (AMD EPYC).", "pydefect, finite-size charge corrections, 18 runs: 2 to 7 s each on 4 vCPUs, summing to 69 s.", "Our DFT code, r²SCAN single point, 5 runs (64 atoms, 1 k-point): from 17 s (charged cell) to 44 s (spin-polarised) on 4 vCPUs (Intel Xeon), summing to 2.5 min.", "Our DFT code, r²SCAN single point with band energies (32 atoms, 54 k-points, bands at 12 k-points): 86 s on 4 vCPUs (Intel Xeon).", "Its runs, timed or not, include those on the perfect crystal, and any on an element, but not those behind its hull of competing phases."]}}